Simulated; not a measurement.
{"material": "amorphous Hf₂Si₂O₅N₂", "defect": "interstitial Cl", "method": "These results are calculated by density functional theory, in the hybrid HSE06 unless a key names another functional. The film is modelled by 6 periodic cells, with no surface, which were chosen from 12 for a low energy, a wide gap and few dangling bonds. First the learned potential PET-MAD-S 1.6 quenched them from the melt at about 70 K/ps, with springs to keep hot anions from pairing. r²SCAN then aged each by keeping whichever of over 100 local disturbances lowered it, and r²SCAN+rVV10 relaxed it to zero stress. Plain r²SCAN then relaxed its atoms once more. Each site is a random hollow of a cell. The film only relaxes about the defect, and isn't melted or annealed with it, so an impurity that was there during growth may be bonded otherwise. The search can move the defect by a bond or more, and to another place at each charge. Our plane-wave PAW DFT code relaxed each charge at fixed volume and spin, first in r²SCAN (500 eV) from distorted starts and from the neighbouring charges' structures, and then in HSE06 (450 eV) from the best of those, at Γ. Spin–orbit coupling and zero-point motion are left out. Charged cells have Kumagai and Oba's correction, and vertical levels that of Gake et al., both in our own code, with the film's dielectric constants from perturbation theory in r²SCAN, at Γ in one to three of its cells.", "known_error": "In our tests, mostly on vacancies, H and main-group guests in oxides and nitrides, a site's thermodynamic level in HSE06 moved by 0.05 eV in VASP at the same structures (root mean square), by 0.2 in a cell four times as large, and by 0.2 with 60% more starts, which moved a mean of six sites by 0.1. Most hardly moved, and a few by 1 eV or more. Those starts moved HSE06's vertical levels by 0.4 eV, and formation energies in both HSE06 and r²SCAN by 0.2, apart from two sites in Si₃N₄. Where we compared them, HSE06's gaps of such cells lay from about 1.5 eV under measured ones (SiO₂ and AlN) to about 1 over (Nb₂O₅), so whether a level near an edge is in a real film's gap isn't settled.", "check_against_measurements": "We found no measured level of an identified defect in an amorphous nitride. In HSE06, eleven vertical levels in amorphous oxides were 0.9 eV from measured absorption, photoemission and detrapping energies (root mean square), which misses our bar of 0.6, though an absorption also has the attraction that these leave out. The error in a change was 1.2 eV, against 2.1 for predicting none. HSE06's thermodynamic levels in two silicate glasses failed against redox potentials in melts: under 80% of pairs were in order, and changes were worse than predicting none. A melt compensates each charge and these cells don't, and the errors follow the defect's charge, by about 1 eV for each unit.", "definitions": "A level is the Fermi level at which two relaxed charges are equal in energy, whatever barrier lies between them. A vertical level keeps the atoms of its first charge, and has no attraction between electron and hole. Each method's edges are its own highest filled and lowest empty levels of the same cell with nothing added. They can be tail states, and they and the film's own traps can lie on the miscoordinated atoms that a fast quench leaves. U is the level at which a charge gains an electron less that at which it loses one. It is given only at sites where every carrier is on or beside the defect, so its mean needn't be the difference of the mean levels. A carrier counts as spread if under about half of it lies in a sphere of 15 atoms' volume. So small a cell can't hold a shallow, hydrogen-like state. A state with no unpaired electron is spin-restricted. Each method has its own state of each charge, which is the lowest that it found, except that one with a spread carrier has to be 0.7 eV lower to count, and one with a carrier trapped elsewhere 0.5 eV. Charges that weren't tried can be lower, as the film itself can trap further carriers. A bond is any contact within 0.45 Å of the covalent radii's sum that no third atom bridges at over 80°. Formation energies have the Fermi level at the method's own valence edge, and exchange atoms with Cl₂ molecules. They leave out what the glass itself gained, where undoing the defect shows a gain.", "charges_tried": ["+1", "0", "−1"], "sites": 6, "levels": [{"charges": "+1/0", "above_valence_edge_in_hse06_ev": {"mean": 1.44, "standard_deviation": 0.36, "sites": 6}, "below_conduction_edge_in_hse06_ev": {"mean": 2.95, "standard_deviation": 0.52, "sites": 6}, "above_valence_edge_by_site_in_hse06_ev": [0.98, 1.46, 1.59, 1.56, 1.08, 1.95], "above_valence_edge_where_all_carriers_are_on_or_beside_the_defect_in_hse06_ev": {"mean": 1.52, "standard_deviation": 0.36, "sites": 4}, "above_valence_edge_in_r2scan_ev": {"mean": 0.62, "standard_deviation": 0.37, "sites": 6}, "notes_on_hse06": ["At 2 of the 6 sites a carrier lies mainly on the film's atoms beyond the defect's first neighbours at charge 0, in a trap that the film has anyway or that the defect made."]}, {"charges": "0/−1", "above_valence_edge_in_hse06_ev": {"mean": 1.2, "standard_deviation": 0.37, "sites": 6}, "below_conduction_edge_in_hse06_ev": {"mean": 3.18, "standard_deviation": 0.53, "sites": 6}, "above_valence_edge_by_site_in_hse06_ev": [0.85, 1.24, 1.47, 1.74, 0.76, 1.17], "above_valence_edge_where_all_carriers_are_on_or_beside_the_defect_in_hse06_ev": {"mean": 1.16, "standard_deviation": 0.29, "sites": 4}, "above_valence_edge_in_r2scan_ev": {"mean": 0.62, "standard_deviation": 0.32, "sites": 6}, "notes_on_hse06": ["At 2 of the 6 sites a carrier lies mainly on the film's atoms beyond the defect's first neighbours at charge 0, in a trap that the film has anyway or that the defect made."]}, {"charges": "+1/−1", "above_valence_edge_in_hse06_ev": {"mean": 1.32, "standard_deviation": 0.33, "sites": 6}, "below_conduction_edge_in_hse06_ev": {"mean": 3.07, "standard_deviation": 0.5, "sites": 6}, "above_valence_edge_by_site_in_hse06_ev": [0.92, 1.35, 1.53, 1.65, 0.92, 1.56], "above_valence_edge_in_r2scan_ev": {"mean": 0.62, "standard_deviation": 0.3, "sites": 6}}], "vertical_levels": [{"from_charge": "+1", "to_charge": "0", "above_valence_edge_in_hse06_ev": {"mean": 4.44, "sites": 1}, "below_conduction_edge_in_hse06_ev": {"mean": 0.18, "sites": 1}, "above_valence_edge_by_site_in_hse06_ev": [null, null, null, null, 4.44, null], "notes_on_hse06": ["At 5 of the 6 sites there is no value, as a carrier lay away from the defect, the orbital nearest the gap wasn't the defect's, the changed state wasn't found on it, or a calculation failed. The mean leaves such sites out."]}, {"from_charge": "0", "to_charge": "−1", "above_valence_edge_in_hse06_ev": {"mean": 2.67, "standard_deviation": 0.33, "sites": 4}, "below_conduction_edge_in_hse06_ev": {"mean": 1.68, "standard_deviation": 0.48, "sites": 4}, "above_valence_edge_by_site_in_hse06_ev": [null, 2.57, 2.87, null, 2.25, 2.98], "notes_on_hse06": ["At 2 of the 6 sites there is no value, as a carrier lay away from the defect, the orbital nearest the gap wasn't the defect's, the changed state wasn't found on it, or a calculation failed. The mean leaves such sites out."]}, {"from_charge": "−1", "to_charge": "0", "above_valence_edge_in_hse06_ev": {"mean": 0.21, "sites": 1}, "below_conduction_edge_in_hse06_ev": {"mean": 4.09, "sites": 1}, "above_valence_edge_by_site_in_hse06_ev": [null, null, 0.21, null, null, null], "notes_on_hse06": ["At 5 of the 6 sites there is no value, as a carrier lay away from the defect, the orbital nearest the gap wasn't the defect's, the changed state wasn't found on it, or a calculation failed. The mean leaves such sites out."]}], "u_by_charge_in_hse06_ev": {"0": {"mean": -0.36, "standard_deviation": 0.29, "sites": 4}}, "states_in_hse06": [{"charge": "+1", "sites_by_where_its_carriers_lie": {"on or beside the defect": 6}, "sites_where_it_is_the_lowest_of_the_charges_tried_somewhere_in_the_gap": 6, "sites_by_unpaired_electrons": {"0": 6}, "sites_with_a_new_bond_between_anions": {"Cl–N": 5, "N–N": 1}, "bonds_of_the_added_Cl": {"N": {"mean_number": 0.8, "mean_length_angstrom": 1.75}, "Hf": {"mean_number": 0.5, "mean_length_angstrom": 2.84}, "Si": {"mean_number": 0.2, "mean_length_angstrom": 2.23}}, "formation_energy_in_hse06_ev": {"mean": -0.61, "standard_deviation": 0.68, "sites": 6}, "formation_energy_in_r2scan_ev": {"mean": -0.16, "standard_deviation": 0.68, "sites": 6}}, {"charge": "0", "sites_by_where_its_carriers_lie": {"on or beside the defect": 4, "some trapped elsewhere in the film": 2}, "sites_where_it_is_the_lowest_of_the_charges_tried_somewhere_in_the_gap": 1, "sites_by_unpaired_electrons": {"1": 6}, "sites_by_element_with_most_spin": {"N": 6}, "the_guests_spin_and_bonds_are_of": "the 4 of these sites with no carrier elsewhere", "spin_on_the_added_Cl_where_the_state_has_unpaired_electrons": {"mean": 0.21, "standard_deviation": 0.04, "sites": 4}, "bonds_of_the_added_Cl": {"Hf": {"mean_number": 2.0, "mean_length_angstrom": 2.68}}, "formation_energy_in_hse06_ev": {"mean": 0.82, "standard_deviation": 0.71, "sites": 6}, "formation_energy_in_r2scan_ev": {"mean": 0.45, "standard_deviation": 0.76, "sites": 6}}, {"charge": "−1", "sites_where_it_is_the_lowest_of_the_charges_tried_somewhere_in_the_gap": 6, "sites_by_unpaired_electrons": {"0": 6}, "bonds_of_the_added_Cl": {"Hf": {"mean_number": 2.0, "mean_length_angstrom": 2.63}}, "formation_energy_in_hse06_ev": {"mean": 2.03, "standard_deviation": 0.86, "sites": 6}, "formation_energy_in_r2scan_ev": {"mean": 1.07, "standard_deviation": 0.86, "sites": 6}}], "film": {"cells": 6, "atoms_in_a_cell": {"Hf": 20, "N": 20, "O": 50, "Si": 20}, "atoms_of_all_its_cells_by_number_of_bonds_in_r2scan": {"Hf": {"4": 2, "5": 24, "6": 61, "7": 29, "8": 3, "9": 1}, "N": {"3": 69, "4": 50, "5": 1}, "O": {"2": 114, "3": 172, "4": 14}, "Si": {"4": 116, "5": 4}}, "density_in_r2scan_rvv10_g_per_cm3": 6.23, "static_dielectric_constant_in_r2scan": 11.96, "electronic_dielectric_constant_in_r2scan": 3.82, "gap_in_hse06_ev": 4.39, "gap_in_r2scan_ev": 3.43, "cells_found_to_trap_one_hole_stably_with_nothing_added_in_hse06": "6 of 6", "level_of_that_hole_above_valence_edge_in_hse06_ev": {"mean": 0.72, "standard_deviation": 0.17, "sites": 6}, "cells_found_to_trap_one_electron_stably_with_nothing_added_in_hse06": "6 of 6", "level_of_that_electron_above_valence_edge_in_hse06_ev": {"mean": 3.81, "standard_deviation": 0.25, "sites": 6}}, "run_times": ["a batch of r²SCAN relaxations in our DFT code, 90 runs (110 to 111 atoms): 11 to 1,423 s each on 16 vCPUs (AMD EPYC, Intel Xeon).", "a batch of HSE06 relaxations in our DFT code, 33 runs (2 to 111 atoms): 10 to 608 s each on 16 vCPUs (AMD EPYC).", "a batch of HSE06 single points in our DFT code, 4 runs (111 atoms): 47 to 170 s each on 16 vCPUs (AMD EPYC, Intel Xeon)."]}